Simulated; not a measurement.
{"formula": "Tl3Cu3V2S8", "space_group": "C2", "property": "refractive index and optical absorption", "method": {"name": "r²SCAN by independent particles, moved to HSE06's gap, without excitons, local fields, phonons or spin–orbit coupling", "program": "dft", "known_error": "In our tests on 54 crystals with direct gaps over 1.2 eV, it missed the refractive index measured below the gap by 3% on average, while Abbe numbers were about a quarter too high, and absorption near the edge was often only half the measured."}, "notes": ["If p, d or f levels of Tl form a band edge, spin–orbit coupling mixes them, which can brighten a weak or forbidden transition, though not one that parity forbids.", "The onsets share the error of HSE06's gap. In our tests on nine compounds of Cu with an early transition metal, HSE06 was usually too wide, by 0.3 eV on average, and in two such oxides of Ag it was within 0.25.", "Coordinates of k are in the reciprocal axes of the conventional cell.", "The remaining notes are on the crystal's structure and ground state.", "r²SCAN puts Cu's and Ag's filled d levels too high, so such a compound's gap is typically 0.6 to 1.1 eV too narrow, and can close."], "values": {"refractive_index_at_long_wavelengths": 2.67, "electronic_permittivity": 7.13, "refractive_index_at_589_nm": 3.11, "refractive_index_at_589_nm_by_polarisation": {"perpendicular to the ab plane": 3.01, "along a": 3.08, "along b": 3.23}, "birefringence_at_long_wavelengths": 0.156, "birefringence_at_589_nm": 0.229, "abbe_number": null, "onset_of_direct_absorption_at_1_per_μm_eV": 2.19, "onset_above_band_gap_eV": 0.19, "onset_of_direct_absorption_at_10_per_μm_eV": 2.47, "direct_absorption_at_589_nm_per_μm": 0, "efficiency_of_an_ideal_solar_cell_0.5_μm_thick_by_direct_absorption_percent": 16.3}, "structure": {"cell": {"a": 19.257, "b": 5.365, "c": 7.322, "beta": 96.93}, "sites": [["Tl", "2a", 0, 0, 0], ["Tl", "4c", 0.1849, 0.5229, 0.2123], ["Cu", "2b", 0, 0.7641, 0.5], ["Cu", "4c", 0.1265, 0.2615, 0.6808], ["V", "4c", 0.1289, 0.7613, 0.6874], ["S", "4c", 0.0409, 0.5321, 0.7526], ["S", "4c", 0.0961, 0.9881, 0.4436], ["S", "4c", 0.1629, 0.0015, 0.9195], ["S", "4c", 0.2145, 0.5273, 0.6327]], "relaxed_in": "r²SCAN", "starting_structure": "a guess, made by putting other elements into another crystal's structure, and relaxing or resizing it with learned potentials"}, "ground_state": {"method": "r²SCAN", "program": "dft", "energy_above_hull_meV_per_atom": 0, "magnetic_order": "none"}, "notes_on_the_results": {"notes": ["Every transition is moved up by 0.78 eV, which makes the least direct gap 2.18 eV, as in HSE06. The band gap in HSE06 is 2.00 eV, and without phonons nothing is absorbed between the two.", "The transition across r²SCAN's least direct gap, at the zone-boundary point k = (0.5, 0.5, 0), is weak: its Kane energy 2|p|²/m is 0.15 eV, as a mean over polarisations. That is summed over the 2 transitions within about 0.03 eV of the lowest. The first transition at that point whose mean Kane energy is 1 eV or more lies 2.35 eV higher.", "The polarisations' onsets lie close together: their spread, from where one reaches 1 per μm to where all do, is 0.07 eV.", "Up to 9 eV, the mean ε₂, smoothed by 0.1 eV, has peaks of 7.3 at 3.7 eV, 7.7 at 4.6 eV and 8.4 at 6.0 eV.", "The mean index rises by 0.5214 from 656 to 486 nm, for an Abbe number of 4.1, which doesn't count, since the crystal absorbs at or near those wavelengths.", "Sunlight (AM1.5G) offers 14.6 mA/cm² above the band gap of 2.00 eV, of which a film 500 nm thick on a mirror, with no reflection at its front, absorbs 10.5 by direct transitions. With only the radiative loss of a perfect absorber with that gap, a film's efficiency would be 16.3%.", "Spin–orbit coupling, which is left out, narrows the band gap by 0.07 eV, but hardly changes the least direct one."]}, "run_times": {"this_property": ["HSE06 single point with band energies (16 atoms, 48 k-points, bands at 4 k-points): 62 s on 32 vCPUs (Intel Xeon).", "r²SCAN single point with independent-particle optics (16 atoms, 48 k-points, 165 bands, k·p interpolation between the k-points): 84 s on 4 vCPUs (Intel Xeon).", "r²SCAN single point with independent-particle optics (16 atoms, 48 k-points, 1 k-point for the optics, 34 empty bands): 49 s on 4 vCPUs (Intel Xeon).", "Together these used 42 vCPU-minutes."]}}